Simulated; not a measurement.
{"formula": "W2Se3S", "space_group": "P-6m2", "property": "pair of antisites", "of": {"defect": "S and Se on each other's sites", "charge": 0}, "method": {"name": "r²SCAN+rVV10 supercell, relaxed in a fixed cell", "program": "dft", "known_error": "It wasn't checked against measurement; in seven tests a larger cell changed it by up to 0.34 eV, and may change it by more where the two atoms aren't neighbours or leave their sites."}, "notes": ["Two nearby atoms of unlike elements, from among S and Se, were exchanged in a supercell of 108 atoms that repeats every 9.8 Å, and all atoms were relaxed in the fixed cell.", "Only the neutral defect was calculated, though in a crystal with a gap a charged one may cost less.", "An element's sites are numbered in the order in which the structure lists them.", "The values leave out spin–orbit coupling."], "caution": "The crystal's structure or ground state is in some doubt; see the notes after the results.", "values": {"energy_to_exchange_two_nearby_atoms_eV": -0.13}, "structure": {"cell": {"a": 3.265, "c": 25.983}, "sites": [["W", "1a", 0, 0, 0], ["W", "1b", 0, 0, 0.5], ["W", "2h", "1/3", "2/3", 0.2543], ["Se", "2g", 0, 0, 0.1897], ["Se", "2g", 0, 0, 0.3188], ["Se", "2h", "1/3", "2/3", 0.0646], ["S", "2h", "1/3", "2/3", 0.441]], "relaxed_in": "r²SCAN+rVV10", "starting_structure": "a calculated one from the Alexandria database"}, "ground_state": {"method": "r²SCAN+rVV10", "program": "dft", "energy_above_hull_meV_per_atom": 10, "magnetic_order": "none"}, "notes_on_the_results": {"notes": ["The cheapest pair is S–Se2 (3.69 Å), whose exchange takes −0.13 eV. Since that is below zero, the crystal is lower with some atoms exchanged than in this order.", "The mean distance to the atoms that were nearest to each site goes from 2.43 to 2.55 Å with Se on S's site (3 W) and from 2.52 to 2.40 Å with S on Se2's site (3 W).", "The crystal's gap in r²SCAN+rVV10 is 0.61 eV, and the swap leaves no level deep in it, and no free electrons or holes.", "A learned potential (PET-OMat) gave DFT its first guesses, and found no other low minimum by pushing the atoms around this pair, leaving aside any in which it goes back. Also relaxed: S–Se1 (7.54 Å), 0.01 eV higher; S–Se1 (6.80 Å), 0.01 eV higher. The relaxation kept any symmetry that the pair has, which may be all that stops its atoms from going back.", "The remaining notes are on the crystal's structure and ground state.", "At its size, the gap in r²SCAN+rVV10 is typically 20 to 40% too narrow, by our tests, and can be under half the real one."]}, "run_times": {"this_property": ["The learned potential PET-OMat, relaxations of a supercell with an antisite pair (108 atoms, 3 defect positions): 36 s on 16 vCPUs (AMD EPYC).", "r²SCAN+rVV10 relaxation in a fixed cell, 4 runs (108 atoms, 9 k-points): from 2.2 min to 2.6 min (both of those: 5 steps) on 16 vCPUs (AMD EPYC), summing to 9.7 min.", "r²SCAN+rVV10 single point, 9 runs (108 atoms): from 2.6 min (9 k-points, spin-polarised) to 5.1 min (32 k-points) on 16 vCPUs (AMD EPYC), summing to 33 min.", "r²SCAN+rVV10 single point, 2 runs (12 atoms): 11 s (81 k-points) and 21 s (288 k-points) on 4 vCPUs (AMD EPYC).", "Together these used 12 vCPU-hours.", "Its runs, timed or not, include those on the perfect crystal."]}}